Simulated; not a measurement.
{"formula": "Cs2MgNiCl6", "space_group": "P-3m1", "property": "relaxed structure and formation energy", "method": {"name": "r²SCAN+U+rVV10 (U = 2.4 eV on Ni)", "program": "dft", "known_error": "On oxides and halides with a U in our tests, it missed measured formation enthalpies by 0.03 eV per atom and volumes by 2% on average. Its competing phases and elements may have used any of our builds. Put on one zero, their energies agreed within 0.13 meV per atom in nine of ten, but about one magnetic run in fifty ended in another state."}, "notes": ["A learned potential took the relaxation's first steps, and DFT finished it. No distortion of lower symmetry was looked for, except any that an order of spins or orbitals brings, so the crystal may be unstable against one.", "The hull is built from a list of measured and predicted phases of these elements, in the same method. Most of those were relaxed by a learned potential and then loosely by DFT, which in a few left the potential's cell as it was.", "The energies of the metals with a U, and of O₂, F₂ and Cl₂, each have a shift that is fitted to measured formation enthalpies.", "The formation energy is relative to bcc Cs, hcp Mg, Ni's fitted energy and Cl₂'s fitted energy.", "Our list of phases has no other structure of this formula, so none was compared.", "Its gap is called direct or indirect in the zone of the magnetic cell, which is twice as large as the crystal's primitive cell and folds its bands.", "In our tests on five chlorides and bromides, the gap in r²SCAN with a U was up to 1.5 eV too narrow.", "r²SCAN+U+rVV10 can choose the wrong magnetic order, or give one to a crystal that really has none."], "structure": {"cell": {"a": 7.156, "c": 5.998}, "sites": [["Cs", "2d", "1/3", "2/3", 0.2516], ["Mg", "1a", 0, 0, 0], ["Ni", "1b", 0, 0, 0.5], ["Cl", "6i", 0.1566, 0.8434, 0.7425]], "relaxed_in": "r²SCAN+U+rVV10 (U = 2.4 eV on Ni)", "before_relaxation": {"source": "a calculated one, made by putting other elements into a structure from the Materials Project or the Crystallography Open Database and relaxing it with the learned potential PET-OMat", "space_group": "P-3m1", "cell": {"a": 7.38, "c": 6.085}, "sites": [["Cs", "2d", "1/3", "2/3", 0.2566], ["Mg", "1a", 0, 0, 0], ["Ni", "1b", 0, 0, 0.5], ["Cl", "6i", 0.1519, 0.8481, 0.7403]]}}, "values": {"formation_energy_eV_per_atom": -1.949, "energy_above_hull_meV_per_atom": 0, "band_gap_eV": 3.45, "gap_is_direct": false, "least_direct_gap_eV": 3.5, "density_g_per_cm3": 3.51, "volume_Å3_per_atom": 26.6, "magnetic_order": "antiferromagnetic", "kind_of_order_is_decided_in_this_method": true, "net_moment_μB_per_formula_unit": 0.0, "dimensions_of_bonding": 3, "is_polar": false, "nearest_neighbours_Å": {"Ni–Cl": 2.43, "Mg–Cl": 2.48, "Cs–Cl": 3.58}, "neighbours": {"Cs": "12 Cl (6 at 3.58, 3 at 3.67 and 3 at 3.76 Å) [CsCl₁₂ anticuboctahedron]", "Mg": "6 Cl at 2.48 Å [MgCl₆ octahedron, angles 85 to 95°]", "Ni": "6 Cl at 2.43 Å [NiCl₆ octahedron]", "Cl": "1 Ni at 2.43 Å, 1 Mg at 2.48 Å and 4 Cs (2 at 3.58, 1 at 3.67 and 1 at 3.76 Å)"}, "shortest_distances_of_other_pairs_Å": {"Mg–Ni": 3.0}, "lowest_mixture_of_other_formulas": [{"formula": "CsMgCl3", "space_group": "P6_3/mmc", "share_of_atoms": 0.5, "formation_energy_eV_per_atom": -2.285, "structure_is_from": "the Materials Project"}, {"formula": "CsNiCl3", "space_group": "P6_3/mmc", "share_of_atoms": 0.5, "formation_energy_eV_per_atom": -1.611, "structure_is_from": "the Materials Project"}], "energy_above_that_mixture_meV_per_atom": -1}, "notes_on_the_results": {"notes": ["The lowest orders that were compared lie within 1 meV per magnetic atom of each other, so in this method the crystal would order only below about 10 K, if at all, unless other pairs of spins couple more strongly.", "Through its 6 Cl, Mg shares faces with 2 Ni. Through its 6 Cl, Ni shares faces with 2 Mg. That count leaves out Cs.", "Occupations of the d shells' natural orbitals, out of 1 for each spin, with U = 2.4 eV on Ni: Ni, majority 1.00 × 5 and minority 1.00 × 3, 0.17 × 2."]}, "run_times": {"relaxation_and_ground_state": ["r²SCAN+U+rVV10 single point, 6 runs: from 10 s (10 atoms, 48 k-points, light settings) to 38 s (20 atoms, 24 k-points, spin-polarised, light settings) on 4 vCPUs (Intel Xeon), summing to 2.2 min.", "r²SCAN+U+rVV10 single point, 3 runs (spin-polarised): from 5 s (20 atoms, 24 k-points, light settings) to 19 s (20 atoms, 90 k-points) on 16 vCPUs, summing to 36 s.", "r²SCAN+U+rVV10 relaxation (10 atoms, 48 k-points, spin-polarised, 5 steps): 10 s on 16 vCPUs (AMD EPYC).", "r²SCAN+U+rVV10 single point with band energies (20 atoms, 90 k-points, bands at 51 k-points, spin-polarised): 4 s on one H100 GPU.", "r²SCAN+U+rVV10 single point with band energies (20 atoms, 90 k-points, bands at 27 k-points, spin-polarised): 49 s on 4 vCPUs (AMD EPYC 9R45).", "Together these used 24 vCPU-minutes and 4 s of an H100."]}}